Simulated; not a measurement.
{"formula": "KCrTeO6", "space_group": "P312", "property": "magnetic ordering temperature, exchange couplings and magnons", "method": {"name": "r²SCAN fit to collinear orders' energies, with a classical Monte Carlo", "program": "The DFT code and UppASD 6.0.2", "known_error": "On insulators in our tests, it came within a quarter of the measured ordering temperature for 8 of 17, and was mostly too high."}, "notes": ["These values belong to the calculated collinear order, which may well not be the real one, and another order would have others.", "The couplings are from the energies of collinear orders, with the relaxed crystal held. 16 runs were made, in cells of up to 36 atoms. The k-meshes have 36 to 75 points.", "The model leaves out anisotropy, which can hold a collinear order against a small gain.", "The Curie–Weiss temperature is much rougher than an ordering temperature, and can have the wrong sign where couplings compete.", "A coupling's neighbours are the number of such pairs that an atom of its first site has, on average.", "With the same couplings, quantum spins S would have mean-field and Curie–Weiss temperatures (S + 1)/S times as large as these classical ones.", "For Cr, Mn, Fe and Ni, r²SCAN's couplings are about 1.2 to 2.2 times too strong (judging by Alaei et al., arXiv:2504.15764). Classical spins order too low, which partly hides that in the temperature.", "The values leave out spin–orbit coupling.", "The remaining notes are on the crystal's structure and ground state.", "r²SCAN can choose the wrong magnetic order, or give one to a crystal that really has none."], "caution": "Some of these results are doubtful; see the notes after them.", "structure": {"cell": {"a": 5.095, "c": 5.933}, "sites": [["K", "1a", 0, 0, 0], ["Cr", "1d", "1/3", "2/3", 0.5], ["Te", "1f", "2/3", "1/3", 0.5], ["O", "6l", 0.0099, 0.4052, 0.6831]], "relaxed_in": "r²SCAN", "starting_structure": "a calculated one from the Alexandria database"}, "values": {"neel_temperature_K": null, "mean_field_temperature_K": null, "curie_weiss_temperature_K": -14, "model_keeps_the_order": false, "magnon_bandwidth_meV": null, "mean_spins_with_what_they_induce_μB": {"Cr": 1.0}, "chief_couplings": [{"pair": "Cr–Cr", "distance_Å": 5.09, "neighbours": 6, "spins": "67% opposed", "J_meV": -0.57}, {"pair": "Cr–Cr", "distance_Å": 5.93, "neighbours": 2, "spins": "opposed", "J_meV": -0.03}, {"pair": "Cr–Cr", "distance_Å": 8.82, "neighbours": 6, "spins": "67% opposed", "J_meV": -0.01}]}, "ground_state": {"method": "r²SCAN", "program": "dft", "energy_above_hull_meV_per_atom": 89, "magnetic_order": "antiferromagnetic"}, "notes_on_the_results": {"notes": ["They are fitted to E = −Σ J e·e over pairs of unit vectors, so a positive J favours parallel spins. There are 5 couplings, out to 8.8 Å, which take in those of longer bonds. Of the couplings, 2 are too small to tell from none, and taken as none. The fit misses the energies by 0.01 meV per spin, where those energies span 2.4 meV per spin.", "All of one atom's couplings add up to: Cr +1.24 meV. In such a sum each counts as positive where it favours this order. In the model, parallel spins lie 2.4 meV per spin above this order, with the structure held.", "Cooled in UppASD, the model ends in a spiral or canted state, 0.23 meV per spin below this order. That gain is 27.2% of the cooled state's energy. In that state the Cr–Cr pairs at 5.09 Å that are parallel in this order have a mean cosine of −0.50, and the Cr–Cr pairs at 5.09 Å that are opposed in this order have a mean cosine of −0.50.", "In a classical Monte Carlo (UppASD) the cooled state orders at 2.5 K, against 6.6 K in mean field. Since that state isn't the collinear order that was calculated, neither of its temperatures is given as a value.", "The remaining notes are on the crystal's structure and ground state.", "Without a U, the gap in r²SCAN of a compound with moments on an open d shell can be several times too narrow."]}, "run_times": {"this_property": ["r²SCAN single point, 14 runs (spin-polarised): from 11 s (18 atoms, 72 k-points) to 53 s (36 atoms, 40 k-points) on 16 vCPUs, summing to 6.4 min.", "r²SCAN single point, 2 runs (18 atoms, 75 k-points, spin-polarised): 24 to 26 s each on 4 vCPUs (Intel Xeon).", "UppASD, classical Heisenberg Monte Carlo temperature scan with the model's ground state (2 spins and 14 couplings per cell, supercells of some thousands of spins): 19 s on 16 vCPUs (Intel Xeon).", "Together these used 1.9 vCPU-hours."]}}